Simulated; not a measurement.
{"formula": "C12H20O4", "space_group": "P2_1", "property": "effective masses", "method": {"name": "r²SCAN+rVV10 without spin–orbit coupling or phonons, as the bare bands' conductivity masses, averaged over each edge's carriers at 300 K", "program": "The DFT code and BoltzTraP2 26.3.1", "known_error": "We have no test on crystals of molecules, whose masses depend strongly on the functional, and whose real carriers often hop as small polarons."}, "notes": ["A carrier's mass is the harmonic mean over directions.", "The distance to the next band is the least at one k-point, among the states within 0.1 eV of the edge.", "Coordinates of k are in the reciprocal axes of the conventional cell.", "The remaining notes are on the crystal's structure and ground state.", "In a crystal of molecules, the gap in r²SCAN+rVV10 was typically 35 to 45% narrower than by G₀W₀ in our tests."], "values": {"electron_mass_mₑ": 2.2, "electron_masses_by_direction_mₑ": {"along b": 1.2, "at 3° from a": 2.0, "at 3° from the normal to the ab plane": 24}, "electron_density_of_states_mass_mₑ": 2.9, "effective_density_of_conduction_states_at_300_K_per_cm3": 1.2e+20, "conduction_bottom_at": "near k = (0.47, 0, −0.36)", "distance_to_the_next_conduction_band_eV": 0.17, "hole_mass_mₑ": 2.3, "hole_masses_by_direction_mₑ": {"along b": 1.4, "along a": 1.8, "normal to the ab plane": 40}, "hole_density_of_states_mass_mₑ": 2.7, "effective_density_of_valence_states_at_300_K_per_cm3": 1.1e+20, "valence_top_at": "Γ", "distance_to_the_next_valence_band_eV": 0.18}, "structure": {"cell": {"a": 10.313, "b": 5.06, "c": 11.112, "beta": 112.23}, "sites": [["C", "2a", 0.0004, 0, 0.1747], ["C", "2a", 0.0396, 0.2245, 0.7944], ["C", "2a", 0.1419, 0.7317, 0.4141], ["C", "2a", 0.1551, 0.0534, 0.251], ["C", "2a", 0.1752, 0.6809, 0.5568], ["C", "2a", 0.1867, 0.0109, 0.394], ["C", "2a", 0.1939, 0.1687, 0.8633], ["C", "2a", 0.3305, 0.7306, 0.6281], ["C", "2a", 0.3676, 0.0118, 0.6021], ["C", "2a", 0.4422, 0.5093, 0.1817], ["C", "2a", 0.4776, 0.5607, 0.3262], ["C", "2a", 0.4893, 0.233, 0.1626], ["H", "2a", 0.0229, 0.5796, 0.1767], ["H", "2a", 0.0105, 0.6891, 0.9835], ["H", "2a", 0.064, 0.6438, 0.7984], ["H", "2a", 0.1159, 0.8193, 0.5922], ["H", "2a", 0.1258, 0.1506, 0.4281], ["H", "2a", 0.1466, 0.4803, 0.5735], ["H", "2a", 0.1833, 0.2535, 0.2322], ["H", "2a", 0.2004, 0.5913, 0.3775], ["H", "2a", 0.2171, 0.9143, 0.2188], ["H", "2a", 0.2222, -0.0204, 0.8329], ["H", "2a", 0.2197, 0.1628, 0.9679], ["H", "2a", 0.2557, 0.3245, 0.8422], ["H", "2a", 0.3062, 0.1499, 0.6363], ["H", "2a", 0.3296, 0.5292, 0.1253], ["H", "2a", 0.392, 0.5937, 0.5932], ["H", "2a", 0.4201, 0.4235, 0.3644], ["H", "2a", 0.4275, 0.0855, 0.1907], ["H", "2a", 0.4503, 0.761, 0.3448], ["H", "2a", 0.4753, 0.1974, 0.0615], ["H", "2a", 0.4958, 0.6544, 0.1436], ["O", "2a", 0.0043, 0.1991, 0.6576], ["O", "2a", 0.0326, 0.5112, 0.9621], ["O", "2a", 0.3322, 0.0496, 0.4659], ["O", "2a", 0.3654, 0.6905, 0.7635]], "relaxed_in": "r²SCAN+rVV10", "starting_structure": "a measured one from the Crystallography Open Database"}, "ground_state": {"method": "r²SCAN+rVV10", "program": "dft", "energy_above_hull_meV_per_atom": 148, "magnetic_order": "none"}, "notes_on_the_results": {"notes": ["The remaining notes are on the crystal's structure and ground state.", "Its volume ends 5% smaller than in the measured structure from which it began. The calculation leaves out thermal and zero-point expansion."]}, "run_times": {"this_property": ["r²SCAN+rVV10 single point with band energies, 6 runs (72 atoms, 24 k-points): from 14 s (bands at 1 k-point) to 2.2 min (bands at 320 k-points) on 16 vCPUs (Intel Xeon), summing to 7.1 min.", "BoltzTraP2, band interpolation and Boltzmann transport (72 atoms, 5 bands, 346 irreducible k-points): 2 s on 4 vCPUs (AMD EPYC).", "Together these used 1.9 vCPU-hours."]}}